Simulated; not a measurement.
{"formula": "Nb5GaSn2", "space_group": "I4/mcm", "property": "dilute substitutional solute", "of": {"solute": "Zr"}, "method": {"name": "r²SCAN supercell, relaxed in a fixed cell and corrected for its strain", "program": "dft", "known_error": "In pure non-magnetic metals, plain r²SCAN missed 22 measured heats of solution by 0.13 eV on average and up to 0.5, 32 changes of volume by 0.6 Å³ and up to 3.8, with transition metals' the worst, and 18 bindings with a vacancy by 0.07 eV and up to 0.2, and all three heats at saturation were 0.3 to 0.7 eV too high; no compound was checked."}, "notes": ["One atom of Zr took the place of one of Nb or Sn or Ga in a supercell of 48 atoms that repeats every 10.7 Å, and the atoms were relaxed in the fixed cell. Each of four unlike sites was calculated.", "An element's sites are numbered in the order in which the structure lists them.", "The values leave out spin–orbit coupling."], "structure": {"cell": {"a": 10.676, "c": 5.154}, "sites": [["Nb", "4b", 0, 0.5, 0.25], ["Nb", "16k", 0.0711, 0.217, 0], ["Ga", "4a", 0, 0, 0.25], ["Sn", "8h", 0.1685, 0.6685, 0]], "relaxed_in": "r²SCAN", "starting_structure": "a measured one from the Crystallography Open Database"}, "values": {"replaces": "Nb", "site": ["Nb", "16k", 0.0711, 0.217, 0], "heat_of_solution_from_its_element_eV": -0.86, "chemical_potential_of_the_replaced_atom_for_that_heat_from_its_element_eV": -0.39, "heat_of_solution_at_saturation_eV": 0.26, "change_of_volume_Å3_per_solute_atom": 4.6}, "ground_state": {"method": "r²SCAN", "program": "dft", "energy_above_hull_meV_per_atom": 0, "magnetic_order": "none"}, "notes_on_the_results": {"notes": ["Its heat of solution on Nb2 is −0.86 eV, counted from ω-Zr (space group P6/mmm, lower in r²SCAN than its usual form), so dissolving it gives off heat. That is for the growth of the host that favours the solute most, with a chemical potential, counted from the element at 0 K, of −0.39 eV for Nb, in equilibrium with elemental Sn and solid Nb₃Ga₂ from the Materials Project. The heat would be −0.56 eV on Nb1, 1.17 eV on Sn and 2.20 eV on Ga, in the growth that favours each. So those differences needn't be site preferences. The Zr prefers the site of Nb2 to that of Sn by 2.38 eV where the host is grown poorest in Nb, the site of Nb2 to that of Sn by 1.83 eV where it is poorest in Sn, and the site of Nb2 to that of Sn by 2.21 eV where it is poorest in Ga. At saturation the heat on Nb2 is 0.26 eV, with chemical potentials, counted from the elements at 0 K, of −0.93 eV for Zr and −0.18 eV for Nb, in equilibrium with solid Nb₃Sn from the Materials Project, solid Nb₃Ga₂ from the Materials Project and solid Zr₅GaSn₃ from the Materials Project. The higher the heat at saturation, the less dissolves.", "With the Zr on Nb2, relaxing moves the nearest atoms: 2 Ga by 0.02 Å outwards; 4 Sn by 0.03 Å outwards on average; 3 Nb by 0.06 Å outwards on average. The Zr ends 0.04 Å off the site, and as nearest neighbours has 2 Ga at 2.79 Å, 4 Sn at 2.85 to 3.04 Å and 3 Nb at 3.08 to 3.21 Å. By the cell's stress and the host's bulk modulus, each atom of Zr would swell the crystal by 4.6 Å³, or 25% of a mean atom's volume. The Zr has next to no moment.", "On Nb1 the Zr would change the volume by +4.2 Å³, and has 2 Nb at 2.61 Å and 4 Sn at 2.88 Å. On Sn it would change the volume by +3.3 Å³, and has 10 Nb at 2.78 to 3.07 Å and 2 Sn at 3.34 Å. On Ga it would change the volume by +10.4 Å³, and has 2 Ga at 2.65 Å and 8 Nb at 2.84 Å.", "No site between the atoms was calculated. Each cell was relaxed again after the Zr had been pushed 0.3 Å off its place, so that no symmetry could hold it. That gained no more than 0.02 eV. A lower form may still have been missed. Zero-point motion and the entropy of vibrations are left out."]}, "run_times": {"this_property": ["Choice of a supercell: 3 s on 16 vCPUs (AMD EPYC).", "r²SCAN single point, 14 runs: from 16 s (48 atoms, 16 k-points, spin-polarised) to 5.1 min (48 atoms, 200 k-points) on 16 vCPUs, summing to 24 min.", "r²SCAN relaxation in a fixed cell, 13 runs (48 atoms, 16 k-points): from 18 s (5 steps) to 2.2 min (6 steps) on 16 vCPUs, summing to 9.5 min.", "Together these used 9.0 vCPU-hours.", "Its runs, timed or not, include those on the perfect crystal, but not any shared ones behind its elements' energies and its competing phases."]}}